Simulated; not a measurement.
{"formula": "ZnUF6", "space_group": "C2/m", "property": "effective masses", "method": {"name": "r²SCAN+U without spin–orbit coupling or phonons, as the bare bands' conductivity masses, averaged over each edge's carriers at 300 K", "program": "The DFT code and BoltzTraP2 26.3.1"}, "notes": ["A carrier's mass is the harmonic mean over directions.", "The distance to the next band is the least at one k-point, among the states within 0.1 eV of the edge.", "A density-of-states mass is that of one band with both spins which would hold as many carriers.", "The moments are held in their order, which a real crystal may have lost at 300 K. Another order, even of nearly the same energy, can halve or double a heavy mass.", "Values are capped at 50 mₑ. A heavier mass is only rough, and the interpolation's noise can make it far too light.", "These masses can depend strongly on the U, and with the same U two codes differed by a quarter in one of our tests. Real carriers in such a crystal may hop as small polarons, which are left out.", "In reality an actinide's 5f bands are much changed by spin–orbit coupling and by correlation, which are left out, so the figures for any edge that is made of them are only a rough guide.", "Coordinates of k are in the reciprocal axes of the conventional cell.", "The remaining notes are on the crystal's structure and ground state.", "The ground state's moments on uranium are the spins alone, without the orbital moments that spin–orbit coupling brings. The real moments on uranium, and their order, may be quite different, or they may vanish.", "An order of f orbitals can distort a crystal far more here than it really does.", "In our tests on UO₂, CeO₂ and CeF₃, the gap in r²SCAN+U was about 1 to 3 eV too narrow (against the measured gaps in Chen and Kaltsoyannis, J. Phys. Chem. C 126, 11426, 2022; Lukens et al., Chemical Science, 2023; and Itoh et al., Journal of Luminescence, 2009).", "With spin–orbit coupling a gap in r²SCAN+U is usually too narrow, so it needn't be nearer the real one than the gap without.", "r²SCAN+U can choose the wrong magnetic order, or give one to a crystal that really has none."], "caution": "Some of these results are doubtful; see the notes after them.", "values": {"electron_mass_mₑ": 8.3, "electron_masses_by_direction_mₑ": {"at 25° from [101]": 7.0, "at 9° from [10−1]": 8.2, "along b": 11}, "electron_density_of_states_mass_mₑ": 4.4, "effective_density_of_conduction_states_at_300_K_per_cm3": 2.3e+20, "conduction_bottom_at": "zone-boundary point k = (1, 0, −0.5)", "distance_to_the_next_conduction_band_of_its_spin_eV": 0.07, "distance_to_the_conduction_bottom_of_the_other_spin_eV": 0.77, "hole_mass_mₑ": "over 50", "hole_masses_by_direction_mₑ": {"at 2° from c": "over 50", "along b": "over 50", "at 2° from the normal to the bc plane": "over 50"}, "hole_density_of_states_mass_mₑ": 25, "effective_density_of_valence_states_at_300_K_per_cm3": 3.1e+21, "valence_top_at": "zone-boundary point k = (1, 0, −0.5)", "distance_to_the_next_valence_band_of_its_spin_eV": 0.19, "distance_to_the_valence_top_of_the_other_spin_eV": 2.81}, "structure": {"cell": {"a": 9.845, "b": 5.903, "c": 5.759, "beta": 124.2}, "sites": [["Zn", "2a", 0, 0, 0], ["U", "2d", 0, 0.5, 0.5], ["F", "4i", 0.237, 0, 0.3308], ["F", "8j", 0.0505, 0.2417, 0.8115]], "relaxed_in": "r²SCAN+U (U = 1 eV on uranium)", "starting_structure": "a calculated one from the Alexandria database"}, "ground_state": {"method": "r²SCAN+U", "program": "dft", "energy_above_hull_meV_per_atom": 63, "magnetic_order": "ferromagnetic", "kind_of_order_is_decided_in_this_method": false}, "notes_on_the_results": {"notes": ["Holes, whose edge lies at the zone-boundary point k = (1, 0, −0.5): 82 mₑ at 2° from c, 290 along b and 670 at 2° from the normal to the bc plane, with a harmonic mean of 180. Their density-of-states mass, that of one band with both spins which would hold as many carriers as all their valleys do, is 24.8 mₑ. At the edge's own wavevector, the next band of its spin lies 0.22 eV lower. Among the states within 0.1 eV of the edge, that vertical distance falls to about 0.19 eV. The other spin's edge lies about 2.81 eV lower.", "The gap of these bands, 2.06 eV, is well under HSE06's, 3.56, so their edges may be other states than the real ones, or have other shapes.", "The remaining notes are on the crystal's structure and ground state.", "The crystal's relaxation moved far from the starting structure.", "The crystal's relaxation began in space group Fm-3m with 8 atoms in the primitive cell, and didn't keep that symmetry.", "The magnetic order is undecided, since the lowest states are too close to rank with confidence.", "The gap depends on the order: in r²SCAN+U and on the same k-points, another state, with opposed spins and no net moment, has a gap that is 0.07 eV wider."], "on_the_method": {"known_error": "We have no test on magnets or on bands as narrow as its electrons' and holes', whose masses depend strongly on the functional and the U, and whose real carriers often hop as small polarons."}}, "run_times": {"this_property": ["r²SCAN+U single point with band energies, 4 runs (8 atoms, 336 k-points, spin-polarised): from 23 s (bands at 100 k-points) to 42 s (bands at 320 k-points) on 16 vCPUs (Intel Xeon), summing to 2.1 min.", "BoltzTraP2, band interpolation and Boltzmann transport (8 atoms, 5 bands, 194 irreducible k-points): 6 s on 4 vCPUs (AMD EPYC).", "Together these used 35 vCPU-minutes."]}}